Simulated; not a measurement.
{"formula": "Y3ZrO", "space_group": "Pm-3m", "property": "plasma frequency and Fermi velocity", "method": {"name": "r²SCAN", "program": "The DFT code and BoltzTraP2 26.3.1", "known_error": "In our tests on 28 metals, its plasma frequencies missed the measured ones by 13% in the median and were mostly too high, most of all in the magnets Fe and FeSn, at 1.7 and 2.6 times the measured."}, "notes": ["BoltzTraP2 interpolated the bands from 1470 irreducible k-points. The sums over the Fermi surface are at 300 K, without spin–orbit coupling, averaged over magnetic domains. The plasma frequency is Drude's, unscreened. All electrons are taken to have one mean free path λ, which isn't calculated. Correlations that make electrons heavier are left out.", "These are the figures of the magnetic order that is given, and can change much with that order.", "The remaining notes are on the crystal's structure and ground state.", "r²SCAN can give a metal moments that are too large, or that the real one lacks, and can choose the wrong order."], "caution": "The crystal's structure or ground state is in some doubt; see the notes after the results.", "structure": {"cell": {"a": 4.886}, "sites": [["Y", "3c", 0, 0.5, 0.5], ["Zr", "1a", 0, 0, 0], ["O", "1b", 0.5, 0.5, 0.5]], "relaxed_in": "r²SCAN", "starting_structure": "a calculated one from the Alexandria database"}, "values": {"plasma_frequency_eV": 2.35, "rms_fermi_velocity_1e5_m_per_s": 2.62, "resistivity_times_mean_free_path_1e-16_ohm_m2": 24.8}, "ground_state": {"method": "r²SCAN", "program": "dft", "energy_above_hull_meV_per_atom": 127, "magnetic_order": "antiferromagnetic"}, "notes_on_the_results": {"notes": ["On their own k-mesh, these sums have 0.72 states per eV and atom at the Fermi level.", "The remaining notes are on the crystal's structure and ground state.", "In its magnetic order, a distortion strains the crystal by up to 2.9%, which is averaged out in the structure that is given."]}, "run_times": {"this_property": ["r²SCAN single point with band energies, 10 runs (10 atoms, 384 k-points, spin-polarised): from 15 s (bands at 42 k-points) to 43 s (bands at 320 k-points) on 16 vCPUs (AMD EPYC), summing to 5.5 min.", "BoltzTraP2, band interpolation and Boltzmann transport, 5 runs (10 atoms, 14 bands): from 5 s (42 irreducible k-points) to 31 s (1,470 irreducible k-points) on 4 vCPUs (AMD EPYC), summing to 56 s.", "Together these used 92 vCPU-minutes."]}}